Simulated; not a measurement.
{"formula": "Sr2Au2SbAs", "space_group": "P-6m2", "property": "electric field gradients and quadrupole couplings", "method": {"name": "r²SCAN+rVV10", "program": "dft", "known_error": "These runs use's own PAW data, which differ from the ground state's."}, "notes": ["The gradients are for atoms at rest. Vzz is the tensor's principal value of largest size. A coupling is the size of eQVzz/h, for the isotope's tabulated quadrupole moment Q (Stone, IAEA, INDC(NDS)-0833, 2021). A site's number counts its element's sites in the structure's order.", "Spin–orbit coupling is left out, which can move the gradients at and beside Au and Sb. In our tests it moved some heavy elements' by next to nothing, and Bi's in Bi₂Se₃ by over half."], "caution": "Some of these results are doubtful; see the notes after them.", "structure": {"cell": {"a": 4.594, "c": 8.553}, "sites": [["Sr", "2g", 0, 0, 0.2403], ["Au", "1c", "1/3", "2/3", 0], ["Au", "1f", "2/3", "1/3", 0.5], ["Sb", "1d", "1/3", "2/3", 0.5], ["As", "1e", "2/3", "1/3", 0]], "relaxed_in": "r²SCAN+rVV10", "starting_structure": "a calculated one from the Open Quantum Materials Database"}, "values": {"sites": {"Sr": {"Vzz_1e21_V_per_m2": 0.09, "asymmetry": 0.0, "isotope": "87Sr", "quadrupole_coupling_size_MHz": 0.68, "highest_NQR_line_MHz": 0.113}, "Au1": {"Vzz_1e21_V_per_m2": 38.1, "asymmetry": 0.0, "Vzz_axis": "along c", "isotope": "197Au", "quadrupole_coupling_size_MHz": 504, "highest_NQR_line_MHz": 252}, "Au2": {"Vzz_1e21_V_per_m2": 45.6, "asymmetry": 0.0, "Vzz_axis": "along c", "isotope": "197Au", "quadrupole_coupling_size_MHz": 603, "highest_NQR_line_MHz": 301}, "Sb": {"Vzz_1e21_V_per_m2": -17.7, "asymmetry": 0.0, "isotope": "121Sb", "quadrupole_coupling_size_MHz": 232, "highest_NQR_line_MHz": 69.6}, "As": {"Vzz_1e21_V_per_m2": -19.7, "asymmetry": 0.0, "isotope": "75As", "quadrupole_coupling_size_MHz": 148, "highest_NQR_line_MHz": 74.1}}}, "ground_state": {"method": "r²SCAN+rVV10", "program": "dft", "energy_above_hull_meV_per_atom": 18, "magnetic_order": "none"}, "notes_on_the_results": {"notes": ["By Löwdin's projections in the DFT code, Au1's d orbitals hold 9.66 electrons, and dxy + dx²−y² − (dxz + dyz)/2 − dz² is −0.06, with z along the axis of Vzz; Au2's d orbitals hold 9.68 electrons, and dxy + dx²−y² − (dxz + dyz)/2 − dz² is −0.05, with z along the axis of Vzz. These counts move charge from anions to cations, so they compare only between sites with like neighbours, and to about 0.03 electron. A positive imbalance makes Vzz more positive, but uneven p orbitals, which aren't counted, often outweigh it.", "The gradient at Au1 and Au2 is less sure than the known error says. Those of linear gold(I) were 11 to 38% too small, and those of square-planar gold(III) up to 1.9 mm/s off, most of all where the measured one is near zero.", "At Sr, Sb and As, a coarser mesh of k-points may change the gradient by up to a quarter, or by 0.04 × 10²¹ V/m² where it is small."]}, "run_times": {"this_property": ["r²SCAN+rVV10 single point with electric field gradients (6 atoms, 3,240 k-points): 53 s on 4 vCPUs (Intel Xeon).", "r²SCAN+rVV10 single point with electric field gradients on a coarser k-mesh as a check (6 atoms, 1,568 k-points): 43 s on 4 vCPUs (Intel Xeon).", "r²SCAN+rVV10 single point (6 atoms, 726 k-points): 26 s on 4 vCPUs (AMD EPYC).", "Together these used 8.1 vCPU-minutes."]}}